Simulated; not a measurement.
{"formula": "Sr5Rh2", "space_group": "C2/c", "property": "orbital make-up of the electronic states", "method": {"name": "r²SCAN, with Löwdin's projections of the states", "program": "our DFT code", "known_error": "In our tests on 61 crystals, our DFT code and VASP agreed within 0.05 eV on a centre and 1 point on a share nine times in ten, but another choice of orbitals often changes a share by 10 to 60% of itself, and typically moves a centre by 0.1 eV, or by 0.3 for an early metal's d and 0.7 for a metal's p."}, "notes": ["Our DFT code projects the states on free atoms' orbitals, made orthogonal by Löwdin's method, and our own script averages over energy, so counts and shares are approximate.", "A shell's centre is the mean energy of the middle 80% of its filled states, over all its element's atoms, and its marks are the means around their 10% and 90% points. Its count includes its share of the bonds, so a formally empty shell has one too.", "Energies are from the Fermi level, and states are counted down to −12 eV. A shell may have gaps between its marks, so its centre is a mean and needn't be a level. Weight in a distant band can pull a mark far out, and the centre too.", "Densities of states are of both spins, and are converged to about 5%, except beside narrow peaks and in dips. Those at the Fermi level are averaged over about 0.1 eV, so beside a steep edge they take in its tail.", "The rest of the states lies in shells that aren't named, such as most elements' outer s, or in no orbital, as between the atoms. Most metals' empty p shells aren't projected on, so their neighbours' counts and shares take in part of that weight.", "The empty d shell of Sr is projected on for the shares, and not for the counts.", "The d shell of Sr is wide enough to take in part of the neighbours' states, so its weight at the Fermi level can be too high."], "structure": {"cell": {"a": 17.177, "b": 7.036, "c": 7.988, "beta": 96.68}, "sites": [["Sr", "4e", 0, 0.0625, 0.25], ["Sr", "8f", 0.0896, 0.3976, 0.9139], ["Sr", "8f", 0.2142, 0.0788, 0.325], ["Rh", "8f", 0.1114, 0.2195, 0.5832]], "relaxed_in": "r²SCAN", "starting_structure": "a calculated one from the Alexandria database"}, "values": {"filled_shells": {"Rh 4d": {"electrons_per_atom": 9.1, "centre_eV": -1.4, "lower_mark_eV": -1.7, "upper_mark_eV": -1.1}}, "states_at_the_fermi_level_per_eV_per_atom": 0.52, "mean_states_per_eV_per_atom_in_ranges_from_the_fermi_level": {"−1.5 to 0 eV": 1.6, "−0.3 to 0 eV": 0.56, "0 to 0.3 eV": 0.4, "0 to 1.5 eV": 0.74}, "shares_at_the_fermi_level_percent": {"Sr 4d": 60, "Rh 4d": 14, "the rest": 27}, "states_at_the_fermi_level_per_eV_per_atom_of_its_element": {"Sr 4d": 0.43, "Rh 4d": 0.25}}, "ground_state": {"method": "r²SCAN", "program": "our DFT code", "energy_above_hull_meV_per_atom": 0, "magnetic_order": "none"}, "notes_on_the_results": {"notes": ["Within 1.5 eV of the Fermi level the density of states, per eV and atom and averaged over about 0.1 eV, is highest (5.33) at −1.30 eV. It stays above half of that from −1.73 to −1.12 eV, which reaches beyond those 1.5 eV. Within 1.5 eV of the Fermi level it is lowest (0.24) at −0.95 eV."]}, "run_times": {"this_property": ["Our DFT code, r²SCAN single point with density of states, 2 runs (14 atoms, 180 k-points, 900-point k-mesh for the density of states): 79 to 88 s each on 16 vCPUs (AMD EPYC).", "Of these, the runs added for the analysis of the shells (methods run: r²SCAN) used 23 vCPU-minutes.", "Of these, the runs added for the analysis of the Fermi level (methods run: r²SCAN) used 21 vCPU-minutes.", "A calculation may also rest on runs that weren't added for it."]}}